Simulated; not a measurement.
{"formula": "Sn3(PO4)F3", "space_group": "R3", "property": "effective masses", "method": {"name": "r²SCAN without spin–orbit coupling or phonons, as the bare bands' conductivity masses, averaged over each edge's carriers at 300 K", "program": "The DFT code and BoltzTraP2 26.3.1"}, "notes": ["A carrier's mass is the harmonic mean over directions.", "The distance to the next band is the least at one k-point, among the states within 0.1 eV of the edge.", "Coordinates of k are in the reciprocal axes of the conventional cell.", "The remaining notes are on the crystal's structure and ground state.", "The gap in r²SCAN is typically 20 to 30% too narrow, by our tests."], "caution": "Some of these results are doubtful; see the notes after them.", "values": {"electron_mass_mₑ": 1.3, "electron_masses_by_direction_mₑ": {"in the ab plane": 1.2, "along c": 1.7}, "electron_density_of_states_mass_mₑ": 4.5, "effective_density_of_conduction_states_at_300_K_per_cm3": 2.4e+20, "conduction_bottom_at": "zone-boundary point k = (0.5, 0.5, 0)", "distance_to_the_next_conduction_band_eV": 0.01, "hole_mass_mₑ": 3.8, "hole_masses_by_direction_mₑ": {"in the ab plane": 3.3, "along c": 5.4}, "hole_density_of_states_mass_mₑ": 7.1, "effective_density_of_valence_states_at_300_K_per_cm3": 4.8e+20, "valence_top_at": "near k = (0, 0, 0.1)", "distance_to_the_next_valence_band_eV": 0.0}, "structure": {"cell": {"a": 11.954, "c": 4.64}, "sites": [["Sn", "9b", 0.0961, 0.5487, 0], ["P", "3a", 0, 0, 0.8363], ["O", "3a", 0, 0, 0.5009], ["O", "9b", 0.0851, 0.9445, 0.9358], ["F", "9b", 0.1317, 0.3967, 0.0547]], "relaxed_in": "r²SCAN", "starting_structure": "a measured one from the Crystallography Open Database"}, "ground_state": {"method": "r²SCAN", "program": "dft", "energy_above_hull_meV_per_atom": 0, "magnetic_order": "none"}, "notes_on_the_results": {"on_the_method": {"known_error": "We have no test on bands as narrow as its holes', whose masses depend strongly on the functional, and whose real carriers often hop as small polarons, while in our tests the electrons' masses of 12 semiconductors were 8% off HSE06's."}}, "run_times": {"this_property": ["r²SCAN single point with band energies, 2 runs (11 atoms, 54 k-points): 4 s (bands at 1 k-point) and 10 s (bands at 62 k-points) on 4 vCPUs (AMD EPYC).", "r²SCAN single point with band energies, 4 runs (11 atoms, 54 k-points): from 26 s (bands at 266 k-points) to 32 s (bands at 320 k-points) on 16 vCPUs (AMD EPYC), summing to 2.0 min.", "BoltzTraP2, band interpolation and Boltzmann transport (11 atoms, 4 bands, 589 irreducible k-points): 7 s on 4 vCPUs (Intel Xeon).", "Together these used 33 vCPU-minutes."]}}